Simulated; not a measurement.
{"formula": "Nb2CoAu", "space_group": "P4/mmm", "property": "electric field gradients and quadrupole couplings", "method": {"name": "r²SCAN", "program": "dft", "known_error": "These runs use the DFT code's usual PAW data, as the ground state did."}, "notes": ["The gradients are for atoms at rest. Vzz is the tensor's principal value of largest size. A coupling is the size of eQVzz/h, for the isotope's tabulated quadrupole moment Q (Stone, IAEA, INDC(NDS)-0833, 2021).", "Spin–orbit coupling is left out, which can move the gradients at and beside Au. In our tests it moved some heavy elements' by next to nothing, and Bi's in Bi₂Se₃ by over half.", "The gradients are those of the magnetic state, whose order, uneven filling of the orbitals or slight distortion can give a site a gradient or an asymmetry that the structure's symmetry forbids. Where it makes a site's atoms differ, the largest is given. An NQR line leaves out the hyperfine field of that order, which would split it.", "The remaining notes are on the crystal's structure and ground state.", "r²SCAN puts the magnetic metals Cr, Fe and Co too low in energy beside many of their compounds, so one that has been made can seem unstable, most of all where that element is among its competing phases.", "r²SCAN can give a metal moments that are too large, or that the real one lacks, and can choose the wrong order."], "caution": "Some of these results are doubtful; see the notes after them.", "structure": {"cell": {"a": 2.803, "c": 8.059}, "sites": [["Nb", "2g", 0, 0, 0.2206], ["Co", "1c", 0.5, 0.5, 0], ["Au", "1d", 0.5, 0.5, 0.5]], "relaxed_in": "r²SCAN", "starting_structure": "a calculated one from the Alexandria database"}, "values": {"sites": {"Nb": {"Vzz_1e21_V_per_m2": -2.16, "asymmetry": 0.0, "isotope": "93Nb", "quadrupole_coupling_size_MHz": 16.7, "highest_NQR_line_MHz": 2.79}, "Co": {"Vzz_1e21_V_per_m2": -2.15, "asymmetry": 0.0, "isotope": "59Co", "quadrupole_coupling_size_MHz": 21.8, "highest_NQR_line_MHz": 4.67}, "Au": {"Vzz_1e21_V_per_m2": -23.0, "asymmetry": 0.0, "Vzz_axis": "along c", "isotope": "197Au", "quadrupole_coupling_size_MHz": 305, "highest_NQR_line_MHz": 152}}}, "ground_state": {"method": "r²SCAN", "program": "dft", "energy_above_hull_meV_per_atom": 27, "magnetic_order": "antiferromagnetic"}, "notes_on_the_results": {"notes": ["By Löwdin's projections in the DFT code, Au's d orbitals hold 9.56 electrons, and dxy + dx²−y² − (dxz + dyz)/2 − dz² is +0.03, with z along the axis of Vzz. These counts move charge from anions to cations, so they compare only between sites with like neighbours, and to about 0.03 electron. A positive imbalance makes Vzz more positive, but uneven p orbitals, which aren't counted, often outweigh it.", "The gradient at Au is less sure than the known error says. Those of linear gold(I) were 11 to 38% too small, and those of square-planar gold(III) up to 1.9 mm/s off, most of all where the measured one is near zero.", "At Nb and Co, a coarser mesh of k-points may change the gradient by up to a quarter, or by 0.04 × 10²¹ V/m² where it is small."]}, "run_times": {"this_property": ["r²SCAN single point with electric field gradients (8 atoms, 3,087 k-points, spin-polarised): 1.8 min on 16 vCPUs (Intel Xeon).", "r²SCAN single point with electric field gradients on a coarser k-mesh as a check (8 atoms, 1,600 k-points, spin-polarised): 1.9 min on 4 vCPUs (Intel Xeon).", "r²SCAN single point (8 atoms, 2,048 k-points, spin-polarised): 41 s on 16 vCPUs (AMD EPYC).", "Together these used 46 vCPU-minutes."]}}